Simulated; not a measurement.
{"series": "The residual resistivity of Ni2Si (δ phase) as it loses its order", "what_changes": "the long-range chemical order, and lastly the lattice", "about": "These values are gathered from the members' own records, and the series may have further members that aren't given here. A pair of members is compared in the methods that have both. The methods disagree on it if two put it in opposite orders, each by more than any stated margin, and it's otherwise too close to tell if one is within that margin. Signs are counted likewise. A percentage is null where the mean size is within the margin. Agreement between methods doesn't show that they're right.", "quantities": [{"quantity": "the residual resistivity, in µΩ·cm", "methods_and_checks": [{"for": ["an order of 0.91", "an order of 0.74", "an order of 0.51"], "about": "The Kubo–Greenwood formula on plane-wave DFT in VASP, with our own extrapolation from an added scattering rate η to none, in three random supercells of about 200 sites, with their atoms at rest after relaxations by a learned potential and then PBEsol. The cells' scatter leaves a value unsure by several per cent or more, in all the methods alike, so close members' order is unsure. We didn't calculate whether a crystal would hold so much disorder. We compared about 680 of our results with about 3 defects for each 100 sites, in PBEsol, with the dilute limit by another method and program, which they needn't match exactly. In hosts with ample carriers, about 530 defects with no spin gave a median of 0.99 times that limit, with four fifths between 0.78 and 1.22 times, and all between 0.3 and 2.5. Another 70 weak scatterers, whose limit is under 5 µΩ·cm, gave 0.8 to 2.3 times, and 34 that were run with spin 0.2 to 1.9. In semimetals and other hosts with few carriers, 46 gave 0.1 to 3.3 times. That leaves out the cases that we call unresolved and ten whose guests lay in another place, and no larger amount was compared. The functionals share these errors, so their spread is no bound on them. This method narrowly passed its lab check on crystals. r²SCAN (or PBEsol, for three with moments) was off by a factor of 1.32 on average, where our limit for passing is 1.35, against the measured residual resistivities of 21 crystals with 2 to 26% of vacancies or solutes. It gave 0.6 to 1.3 times the measured value, but 3.5 times for one nitride whose perfect crystal is unstable. It put in the right order all ten pairs that differ only in amount, and whose measured values differ by over 20%. None had interstitials or exchanged atoms, and none was of NiAl, TiN, Ru, Mo, Rh or Ir."}, {"for": ["amorphous"], "about": "The Kubo–Greenwood formula on plane-wave DFT in VASP, with our own extrapolation from an added scattering rate η to none, in three glasses of about 140 atoms that a learned potential quenched, with their atoms at rest after relaxations by a learned potential and then PBEsol. The cells' scatter leaves a value unsure by several per cent or more, in all the methods alike, so close members' order is unsure. We haven't tested the size of the glass's cell, or the speed of its quench. This method missed its lab check on glasses. r²SCAN (or PBEsol, for one with moments) was off by a factor of 1.5 on average, where our limit for passing is 1.35, against the measured resistivities of 14 amorphous alloys of transition metals with Si, Al or N. It was too low for 12 of them, and sevenfold too low for the richest in Si. It also put two of Ti with Si in the wrong order, among three pairs that differ only in composition. All were of two elements, only one had N, and none had Cu, Ru, Rh, Ir, B, C, O or two transition metals."}], "members": [{"member": "an order of 0.91", "r²SCAN": 62.2, "PBEsol": 62.1, "LDA": 60.9}, {"member": "an order of 0.74", "note": "A cell changed its shape by 4%, which a film's surroundings might not allow.", "r²SCAN": 81.8, "PBEsol": 81.7, "LDA": 80.6}, {"member": "an order of 0.51", "note": "In the relaxation up to 12% of a cell's atoms on sites moved by over 0.6 Å, so the lattice has partly rebuilt itself, and the name says only how it began. A cell changed its shape by 6%, which a film's surroundings might not allow.", "r²SCAN": 84.3, "PBEsol": 83.2, "LDA": 82.2}, {"member": "amorphous", "PBEsol": 123.0, "r²SCAN": 125.0, "LDA": 121.0}], "agreement": {"margin": 2.0, "all methods": {"on_each_member's_sign": {"agree": 4, "disagree": 0}, "on_each_pair's_order": {"agree": 5, "disagree": 0, "too_close_to_tell": 1}}, "PBEsol against r²SCAN": {"on_each_member's_sign": {"agree": 4, "disagree": 0}, "on_each_pair's_order": {"agree": 5, "disagree": 0, "too_close_to_tell": 1}, "mean_difference": -0.825, "mean_absolute_difference_as_percent_of_the_mean_size": 0.9, "mean_absolute_difference_in_changes_between_members_as_percent_of_their_mean_size": 3.5}, "LDA against r²SCAN": {"on_each_member's_sign": {"agree": 4, "disagree": 0}, "on_each_pair's_order": {"agree": 5, "disagree": 0, "too_close_to_tell": 1}, "mean_difference": -2.15, "mean_absolute_difference_as_percent_of_the_mean_size": 2.4, "mean_absolute_difference_in_changes_between_members_as_percent_of_their_mean_size": 4.8}}}]}